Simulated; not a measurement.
{"formula": "GaVO4", "space_group": "Pnc2", "property": "large polarons", "method": {"name": "r²SCAN, by Fröhlich's model and Feynman's solution of it, from the band masses, the Born charges and the vibrations at Γ", "program": "dft", "known_error": "In our tests on six simple semiconductors and halides, the electrons' coupling lay within 20% of the value that follows from measurements in five (listed by Devreese, arXiv:cond-mat/0004497) and was half of it in CuCl (whose measured phonon we took from memory), and holes, edges of d or f bands and compounds of Pb, Bi or Po weren't tested."}, "notes": ["Masses are in electron masses, at the polar phonons' energy from each band edge, and α is the Fröhlich coupling. The model leaves out short-range forces, which can trap a carrier whatever its α.", "Here k is in the reciprocal vectors of the cell that is given.", "The remaining notes are on the crystal's structure and ground state.", "In our tests on thirteen oxides of pentavalent V, the gap in r²SCAN was from 13% narrower than the measured one to 30% wider, and more often wider."], "values": {"electron_frohlich_coupling": null, "electron_polaron_binding_meV": null, "electron_polaron_mass_m_e": null, "hole_frohlich_coupling": 3.28, "hole_polaron_binding_meV": 270, "hole_polaron_mass_m_e": 11, "mean_longitudinal_polar_phonon_meV": 78}, "structure": {"cell": {"a": 4.766, "b": 4.408, "c": 5.573}, "sites": [["Ga", "2a", 0, 0, 0], ["V", "2b", 0.5, 0, 0.3549], ["O", "4c", 0.1861, 0.2186, 0.2766], ["O", "4c", 0.3393, 0.7435, 0.5409]], "relaxed_in": "r²SCAN", "starting_structure": "a calculated one from the Alexandria database"}, "ground_state": {"method": "r²SCAN", "program": "dft", "energy_above_hull_meV_per_atom": 43, "magnetic_order": "none"}, "notes_on_the_results": {"notes": ["ε∞ is 6.23 and ε₀ is 26.6, and 1/ε∞ − 1/ε₀, as a mean over directions, is 0.121. The longitudinal polar modes that screen most lie between 31 and 108 meV. One mean stands for them only roughly.", "Electrons, at a point near k = (0, 0, 0.42): the conductivity mass is 4.9, and α uses ⟨√m⟩² = 4.1, over 2 bands. Summed over the polar modes, α is 3.35, and with a mean phonon of 78 meV the length √(ħ/2mω) is 3.5 Å. The polaron is bound by 273 meV, and its mass is 11. The bands' mixing, which is left out, would make the polaron heavier. So heavy a carrier, with so short a length, may really be a small polaron, which this model doesn't describe. Many carriers would lie further from the edge than the band was followed, so the conductivity mass and the polaron's mass are rough. None of these numbers for the electrons counts as a value, since in r²SCAN another valley at a point near k = (0.24, 0.3, 0), or a flat stretch of the band, lies within 0.05 eV of their edge, and the model leaves that out.", "Holes, at a point near k = (0.17, 0, 0): the conductivity mass is 4.5, and α uses ⟨√m⟩² = 4.0. Summed over the polar modes, α is 3.28, and with a mean phonon of 79 meV the length √(ħ/2mω) is 3.5 Å. The polaron is bound by 270 meV, and its mass is 11. With the band's anisotropy, the coupling adds to the polaron's mass, to first order, as α = 3.94 would in a round band. By direction and band, the masses run from about 1.9 to 13 or more, so one mass stands for them only roughly. So heavy a carrier, with so short a length, may really be a small polaron, which this model doesn't describe. Many carriers would lie further from the edge than the band was followed, so the conductivity mass and the polaron's mass are rough. The band is no ellipsoid, and by a rough estimate its warping could change the polaron's mass by a tenth to a fifth. Another valley at a point near k = (0.19, 0.14, 0.5), 0.05 eV further from the gap, is left out.", "Each band within 0.12 eV of an edge is calculated out to 0.4 Å⁻¹ from it, and interpolated smoothly between the calculated directions. The conductivity mass is from the carriers' mean squared speed in those bands, by Boltzmann's weights. Their kT is set to two fifths of the phonons' energy, so that a parabolic band's current would be carried at that energy.", "For the coupling and the range of masses, a band is taken as a parabola in each direction, which understates α and the polaron's mass where it flattens further out. Where it doesn't reach the phonons' energy, the parabola is fitted where it comes nearest to that, and is rough. In the coupling, a split-off band counts by its Boltzmann factor at 300 K, or is left out if it's over 0.04 eV away and flat in some direction. A polaron's mass is the conductivity mass times the factor that Feynman's whole solution gives for the ellipsoid that best fits its band.", "The remaining notes are on the crystal's structure and ground state.", "The crystal lies 43 meV per atom above another structure of this formula, one built by analogy with a form of InVO₄, in space group Cmcm."]}, "run_times": {"this_property": ["r²SCAN DFPT Γ-point phonons, permittivity and Born charges with their ground state (12 atoms, 120 k-points, further k-points of its own for the field's response): 42 s on 16 vCPUs (Intel Xeon).", "r²SCAN single point with band energies, 7 runs (12 atoms, 72 k-points): from 6 s (bands at 17 k-points) to 13 s (bands at 98 k-points) on 4 vCPUs (Intel Xeon), summing to 57 s.", "Together these used 15 vCPU-minutes."]}}